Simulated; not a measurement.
{"formula": "Ca8Mn6Ti2O23", "space_group": "Pmm2", "property": "band gap", "method": {"name": "HSE06, without phonons or spin–orbit coupling", "program": "dft", "known_error": "In our tests HSE06 left no gap in two magnets that are measured to have one of about 1 eV or more."}, "notes": ["The calculation keeps the crystal's symmetry, so it could miss a gap that needs orbitals or charges to order, or atoms to pair.", "The remaining notes are on the crystal's structure and ground state.", "r²SCAN+U can choose the wrong magnetic order, or give one to a crystal that really has none."], "caution": "The crystal's structure or ground state is in some doubt; see the notes after the results.", "values": {"band_gap_eV": 0.0, "sizes_of_the_largest_moments_within_atomic_spheres_μB": {"Mn": 3.13}}, "structure": {"cell": {"a": 7.585, "b": 7.476, "c": 7.624}, "sites": [["Ca", "4i", 0.2344, 0.2421, 0], ["Ca", "4i", 0.235, 0.2431, 0.4849], ["Mn", "1a", 0, 0, 0.2368], ["Mn", "1a", 0, 0, 0.7371], ["Mn", "1b", 0, 0.5, 0.2446], ["Mn", "1b", 0, 0.5, 0.7363], ["Mn", "1c", 0.5, 0, 0.2311], ["Mn", "1d", 0.5, 0.5, 0.2363], ["Ti", "1c", 0.5, 0, 0.7208], ["Ti", "1d", 0.5, 0.5, 0.7471], ["O", "1a", 0, 0, 0.4861], ["O", "1a", 0, 0, 0.9855], ["O", "1b", 0, 0.5, 0.4904], ["O", "1b", 0, 0.5, 0.9912], ["O", "1c", 0.5, 0, 0.4689], ["O", "1c", 0.5, 0, 0.9747], ["O", "1d", 0.5, 0.5, 0.9771], ["O", "2e", 0.2476, 0, 0.7333], ["O", "2e", 0.2495, 0, 0.2262], ["O", "2f", 0.2525, 0.5, 0.2672], ["O", "2f", 0.2485, 0.5, 0.7233], ["O", "2g", 0, 0.2499, 0.2351], ["O", "2g", 0, 0.2492, 0.74], ["O", "2h", 0.5, 0.2503, 0.2339], ["O", "2h", 0.5, 0.2596, 0.6739]], "relaxed_in": "r²SCAN+U (U = 1.7 eV on Mn and 1.4 eV on Ti)", "starting_structure": "a calculated one from the Materials Project"}, "ground_state": {"method": "r²SCAN+U", "program": "dft", "energy_above_hull_meV_per_atom": 76, "band_gap_eV": 0.0, "magnetic_order": "ferrimagnetic", "kind_of_order_is_decided_in_this_method": false}, "notes_on_the_results": {"notes": ["Neither spin has a gap at the Fermi level in HSE06.", "The remaining notes are on the crystal's structure and ground state.", "The magnetic order is undecided, since the lowest states are too close to rank with confidence.", "The crystal comes out as a metal with its U, which suits insulators: a U favours moments, and an order of charges or orbitals that would open a gap can be missed."]}, "run_times": {"this_property": ["HSE06 single point with band energies, 2 runs (39 atoms, 36 k-points, bands at 5 k-points, spin-polarised): 2.6 to 3.8 min each on 32 vCPUs (Intel Xeon).", "PBEsol+U single point, 6 runs (39 atoms, 8 k-points, spin-polarised): 36 to 41 s each on 4 vCPUs (Intel Xeon), summing to 3.9 min.", "PBEsol+U search for the lowest filling of the orbitals (39 atoms, 8 k-points, spin-polarised, light settings): 1.9 min on 4 vCPUs (Intel Xeon).", "Together these used 3.8 vCPU-hours."]}}